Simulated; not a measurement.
{"material": "amorphous Al₂Zr₂O₇ on monolayer WSe₂", "family": "amorphous insulators on monolayer channels", "design": {"channel": "WSe2", "host": "Al", "guest": "Zr", "share": 0.5, "nitrogen": 0}, "what": "one periodic stack of amorphous Al₂Zr₂O₇ and monolayer WSe₂, with two interfaces", "formula": "Al24W12Zr24H8O88Se24", "method": "A stack is periodic, with one perfect trigonal prismatic sheet of 12 formula units between the two faces of a film of the insulator. The film was melted and quenched alone by the learned potential PET-MAD, with every mass set to 25 u, and four hydrogens on each face, which extra anions balance (two H₂O in an oxide). Restraints kept it within 21 Å, the anions apart, and each hydrogen on an anion near its face. That potential, with D3's dispersion, laid the sheet on the film and set the stack's height. Then r²SCAN+rVV10 relaxed its atoms for up to about eight steps at Γ, and r²SCAN at one other k-point lined up the sheet and the film's middle by the potentials at their atoms. The insulator's edges are medians over 6 cells of the glass alone, which PET-MAD quenched and r²SCAN relaxed. They are from PBE0 with 1/ε∞ of exact exchange, in one snapshot of PET-MAD's zero-point and 300 K vibrations. The sheet is cut from the 2H crystal, as r²SCAN+rVV10 relaxes that. Its edges are the free sheet's in HSE06, each moved as spin–orbit coupling moves r²SCAN's. The code is our DFT code, but for the crystal, the spin–orbit shifts and the glass's ε∞, which are VASP's.", "check_against_measurements": {"summary": "This method failed its check, against 20 barriers for holes by photoemission on MoS₂ and WS₂ of one or more layers. A change of insulator was 1.31 eV off (root mean square), where 0.5 was allowed and predicting no change gives 1.28. The values were 1.0 eV off, and the worst, one each of TiO₂ and ZnO, 2.5 eV. Three changes of channel on silica were 0.95 eV off, against 0.57. Six conduction edges by internal photoemission were from 0.4 eV too low to 1.4 eV too high. These figures are from before hydrogen was tethered to the anions in the melt. The channel's gap, which the barrier for electrons subtracts, is unchecked, as are the density, the permittivity and the bonds.", "properties": {}}, "caveats": ["The barriers rest on the dipoles of the film's faces, which the potential and the assumed amount of hydrogen set, and the standard errors leave that out. The potential feels no long-range field, and nothing keeps a film unpolarised. So a stack's barriers are for the film's middle, between faces whose own can differ by 2 eV. An insulator that is grown on a sheet may meet it quite differently, and its screening of the sheet's gap isn't included.", "A stack has a gap if r²SCAN gives it over 0.3 eV at its one k-point. The others are averaged in, and the mean is unsound if they are the majority.", "By our own rule, a cell is partly crystallised if its cations' strongest Bragg peak is over half a perfect crystal's. Glassy ones have 0.15 to 0.4 of it, and some lie between.", "The hybrid's gaps of these glasses can miss those of real films by about 2 eV either way. Silica's is 9.9 eV against a measured 8.9 (Afanas'ev and Stesmans, 2000).", "The quick quench leaves defects in some films, such as molecules of water, or silicon with under four anions."], "this_stack": {"electron_barrier_ev": 1.601, "hole_barrier_ev": 2.966, "r2scan_gap_at_one_k_point_ev": 2.269}, "mean_of_all_stacks": {"electron_barrier_ev": 1.216, "hole_barrier_ev": 3.355, "percent_with_a_gap": 100.0}, "partly_crystallised": false, "strongest_bragg_peak_of_the_cations": 0.169, "closest_pair_across_without_hydrogen": {"atoms": "Se–O", "angstrom": 2.99}, "hydrogens_on_no_anion": 0, "oxygens_with_two_or_more_hydrogens": 0, "quench_ps": 14.4, "structure_from_learned_potential": {"lattice_angstrom": [[11.424, 0.0, 0.0], [-5.712, 9.894, 0.0], [0.0, 0.0, 26.046]], "sites_fractional": [["W", 0.1532, 0.6532, 0.0651], ["Se", 0.8197, 0.3192, 0.0016], ["Se", 0.8196, 0.3184, 0.1291], ["W", 0.3202, 0.9875, 0.0646], ["Se", 0.9861, 0.652, 0.0016], ["Se", 0.9866, 0.6523, 0.1293], ["W", 0.1509, 0.1509, 0.0644], ["Se", 0.8204, 0.8195, 0.0022], ["Se", 0.8195, 0.8189, 0.1292], ["W", 0.3197, 0.4862, 0.0649], ["Se", 0.9851, 0.1523, 0.0009], ["Se", 0.9859, 0.1522, 0.1294], ["W", 0.4873, 0.82, 0.0647], ["Se", 0.153, 0.4861, 0.0013], ["Se", 0.1535, 0.4864, 0.1288], ["W", 0.4859, 0.3183, 0.065], ["Se", 0.1526, 0.985, 0.0007], ["Se", 0.1531, 0.9868, 0.1286], ["W", 0.6527, 0.6525, 0.0654], ["Se", 0.3194, 0.3189, 0.001], ["Se", 0.3171, 0.317, 0.1275], ["W", 0.8196, 0.9863, 0.0653], ["Se", 0.4868, 0.6524, 0.0013], ["Se", 0.486, 0.6528, 0.1287], ["W", 0.6529, 0.1521, 0.0652], ["Se", 0.3199, 0.8195, 0.0011], ["Se", 0.3208, 0.8215, 0.1278], ["W", 0.82, 0.4854, 0.0656], ["Se", 0.4873, 0.1533, 0.0009], ["Se", 0.4864, 0.1531, 0.1291], ["W", 0.9871, 0.8193, 0.0653], ["Se", 0.6535, 0.4855, 0.0019], ["Se", 0.6528, 0.4855, 0.1288], ["W", 0.9859, 0.3186, 0.0653], ["Se", 0.6538, 0.9864, 0.0011], ["Se", 0.6528, 0.9856, 0.1292], ["Al", 0.9698, 0.8558, 0.718], ["Zr", 0.712, 0.9907, 0.5274], ["Al", 0.961, 0.5822, 0.3474], ["O", 0.5796, 0.052, 0.5136], ["Al", 0.3138, 0.8783, 0.2735], ["Zr", 0.3019, 0.4645, 0.467], ["Zr", 0.3918, 0.4264, 0.705], ["O", 0.1481, 0.0476, 0.3549], ["O", 0.8413, 0.2847, 0.4333], ["O", 0.115, 0.8278, 0.7271], ["O", 0.427, 0.6121, 0.8386], ["O", 0.239, 0.9854, 0.2551], ["Zr", 0.8128, 0.6244, 0.5484], ["Al", 0.8485, 0.6586, 0.7846], ["Zr", 0.4117, 0.7993, 0.6919], ["O", 0.494, 0.4943, 0.35], ["O", 0.2492, 0.8112, 0.3326], ["O", 0.6721, 0.656, 0.8962], ["O", 0.7243, 0.7622, 0.3834], ["Zr", 0.0322, 0.381, 0.4071], ["O", 0.1446, 0.2166, 0.252], ["Al", 0.8793, 0.3819, 0.2743], ["O", 0.877, 0.1983, 0.7282], ["O", 0.5854, 0.2539, 0.3297], ["O", 0.5951, 0.4496, 0.6753], ["O", 0.4586, 0.8897, 0.4238], ["O", 0.1052, 0.038, 0.7347], ["O", 0.3988, 0.595, 0.7284], ["O", 0.1941, 0.0106, 0.8228], ["O", 0.3167, 0.7782, 0.518], ["O", 0.783, 0.4287, 0.2366], ["Al", 0.5144, 0.3158, 0.4534], ["Al", 0.1861, 0.3102, 0.6193], ["O", 0.3808, 0.5663, 0.5336], ["O", 0.911, 0.8365, 0.7884], ["Al", 0.541, 0.2714, 0.6738], ["O", 0.3837, 0.9758, 0.6959], ["O", 0.2705, 0.5327, 0.3913], ["O", 0.3715, 0.3936, 0.625], ["Zr", 0.1881, 0.1266, 0.4255], ["Zr", 0.2863, 0.0238, 0.7546], ["O", 0.7438, 0.0172, 0.6069], ["O", 0.4675, 0.1816, 0.617], ["O", 0.4465, 0.4589, 0.2231], ["O", 0.4048, 0.2249, 0.7181], ["Zr", 0.3861, 0.9493, 0.4812], ["Al", 0.0469, 0.9976, 0.8026], ["O", 0.9994, 0.1223, 0.7994], ["O", 0.6876, 0.5308, 0.8013], ["O", 0.755, 0.7066, 0.6178], ["O", 0.8572, 0.5504, 0.6167], ["O", 0.4813, 0.9927, 0.2654], ["Al", 0.8517, 0.8806, 0.4707], ["Zr", 0.9259, 0.8841, 0.3507], ["O", 0.0023, 0.7727, 0.5253], ["O", 0.1133, 0.6316, 0.5696], ["O", 0.8482, 0.3977, 0.3463], ["O", 0.3462, 0.2533, 0.2972], ["O", 0.2034, 0.9632, 0.6031], ["O", 0.1588, 0.449, 0.6053], ["Al", 0.3586, 0.9961, 0.6294], ["O", 0.8654, 0.4967, 0.5084], ["O", 0.1358, 0.4949, 0.4775], ["O", 0.8558, 0.3096, 0.6364], ["Zr", 0.6449, 0.9072, 0.3808], ["O", 0.5978, 0.2189, 0.4368], ["O", 0.9242, 0.7114, 0.3444], ["O", 0.2836, 0.4971, 0.2862], ["O", 0.6657, 0.283, 0.7182], ["O", 0.6533, 0.0858, 0.3601], ["O", 0.9907, 0.9896, 0.2818], ["O", 0.3948, 0.8667, 0.6136], ["O", 0.7472, 0.713, 0.4921], ["O", 0.1584, 0.5088, 0.7889], ["O", 0.1908, 0.3022, 0.6935], ["O", 0.386, 0.2341, 0.4019], ["Zr", 0.1005, 0.647, 0.7488], ["Zr", 0.1117, 0.9999, 0.5485], ["O", 0.5125, 0.3387, 0.8652], ["O", 0.5691, 0.2951, 0.5198], ["O", 0.921, 0.9775, 0.5281], ["O", 0.1968, 0.6524, 0.6696], ["Al", 0.759, 0.587, 0.6602], ["O", 0.7368, 0.9421, 0.4533], ["Zr", 0.9974, 0.1325, 0.7064], ["Zr", 0.4329, 0.3263, 0.5638], ["Al", 0.8723, 0.1875, 0.6033], ["O", 0.019, 0.3645, 0.2467], ["Zr", 0.0874, 0.6521, 0.4952], ["O", 0.7791, 0.1949, 0.2721], ["O", 0.0344, 0.5631, 0.291], ["Al", 0.1522, 0.529, 0.2628], ["O", 0.9718, 0.6225, 0.802], ["Al", 0.3362, 0.6181, 0.7872], ["O", 0.247, 0.0435, 0.4884], ["O", 0.6081, 0.877, 0.7], ["Al", 0.3055, 0.3603, 0.2604], ["O", 0.4572, 0.1232, 0.7987], ["Zr", 0.2845, 0.7347, 0.3905], ["O", 0.2108, 0.2052, 0.5679], ["O", 0.0217, 0.2711, 0.3455], ["Zr", 0.9485, 0.1599, 0.2852], ["Zr", 0.5418, 0.5327, 0.8469], ["Al", 0.4743, 0.3174, 0.3446], ["Zr", 0.0256, 0.5135, 0.6321], ["Zr", 0.677, 0.8314, 0.6379], ["O", 0.9866, 0.9486, 0.4273], ["O", 0.8411, 0.2073, 0.5381], ["Zr", 0.3173, 0.6667, 0.5834], ["O", 0.1435, 0.2772, 0.4366], ["Al", 0.3917, 0.5684, 0.3407], ["O", 0.884, 0.9295, 0.6835], ["O", 0.3806, 0.3382, 0.4871], ["Al", 0.1763, 0.0925, 0.2878], ["Zr", 0.7356, 0.2836, 0.4989], ["Zr", 0.5472, 0.3098, 0.7816], ["O", 0.8127, 0.9898, 0.3356], ["O", 0.6357, 0.4587, 0.4196], ["O", 0.5918, 0.5209, 0.5503], ["O", 0.3135, 0.755, 0.7659], ["O", 0.2033, 0.8087, 0.4435], ["O", 0.8472, 0.674, 0.7148], ["O", 0.4338, 0.4043, 0.7803], ["O", 0.2663, 0.7104, 0.2406], ["O", 0.061, 0.5794, 0.3998], ["Al", 0.8279, 0.3075, 0.7044], ["Al", 0.6152, 0.5935, 0.4032], ["Al", 0.7057, 0.258, 0.3821], ["O", 0.6104, 0.7992, 0.5513], ["O", 0.0101, 0.1814, 0.628], ["O", 0.4632, 0.6929, 0.6351], ["Al", 0.6111, 0.1236, 0.2979], ["O", 0.5043, 0.606, 0.4496], ["O", 0.4709, 0.7446, 0.3484], ["O", 0.9558, 0.4799, 0.7093], ["Al", 0.5684, 0.6462, 0.5166], ["H", 0.8136, 0.5236, 0.2354], ["H", 0.2997, 0.0423, 0.2283], ["H", 0.3382, 0.7234, 0.2174], ["H", 0.5099, 0.4277, 0.2187], ["H", 0.107, 0.4126, 0.793], ["H", 0.7358, 0.7201, 0.92], ["H", 0.9183, 0.1177, 0.812], ["H", 0.4344, 0.2534, 0.8741]]}, "structure_after_r2scan": {"lattice_angstrom": [[11.424, 0.0, 0.0], [-5.712, 9.894, 0.0], [0.0, 0.0, 26.046]], "sites_fractional": [["W", 0.1447, 0.6566, 0.0619], ["Se", 0.8117, 0.3231, 0.9977], ["Se", 0.8114, 0.3217, 0.1263], ["W", 0.3117, 0.9908, 0.061], ["Se", 0.9777, 0.6552, 0.9978], ["Se", 0.9782, 0.6556, 0.1266], ["W", 0.1431, 0.155, 0.061], ["Se", 0.8118, 0.8231, 0.9987], ["Se", 0.8114, 0.8228, 0.126], ["W", 0.3117, 0.4898, 0.0616], ["Se", 0.9769, 0.1562, 0.9973], ["Se", 0.978, 0.156, 0.1262], ["W", 0.4787, 0.823, 0.0614], ["Se", 0.1446, 0.4899, 0.9979], ["Se", 0.1454, 0.49, 0.126], ["W", 0.4781, 0.3226, 0.0616], ["Se", 0.1435, 0.9882, 0.9971], ["Se", 0.1449, 0.9899, 0.1254], ["W", 0.644, 0.6554, 0.062], ["Se", 0.3114, 0.3228, 0.9972], ["Se", 0.3088, 0.3203, 0.1247], ["W", 0.8114, 0.9903, 0.062], ["Se", 0.4784, 0.6559, 0.9974], ["Se", 0.4775, 0.6564, 0.126], ["W", 0.6452, 0.1561, 0.0617], ["Se", 0.3113, 0.8228, 0.9974], ["Se", 0.3126, 0.8252, 0.1249], ["W", 0.8118, 0.4889, 0.0622], ["Se", 0.4792, 0.1571, 0.9973], ["Se", 0.4783, 0.1565, 0.1258], ["W", 0.9785, 0.8218, 0.062], ["Se", 0.6453, 0.4894, 0.9979], ["Se", 0.6448, 0.4889, 0.1259], ["W", 0.9778, 0.3225, 0.062], ["Se", 0.6452, 0.9896, 0.9974], ["Se", 0.6445, 0.9894, 0.1261], ["Al", 0.9723, 0.8532, 0.7196], ["Zr", 0.7125, 0.991, 0.5283], ["Al", 0.9626, 0.581, 0.3484], ["O", 0.58, 0.0511, 0.5144], ["Al", 0.3145, 0.8781, 0.2734], ["Zr", 0.3054, 0.466, 0.4682], ["Zr", 0.3958, 0.4262, 0.7053], ["O", 0.1496, 0.0492, 0.355], ["O", 0.8437, 0.2865, 0.4342], ["O", 0.1179, 0.8259, 0.7282], ["O", 0.4279, 0.6069, 0.8404], ["O", 0.224, 0.9699, 0.2556], ["Zr", 0.8153, 0.6238, 0.5496], ["Al", 0.8516, 0.6556, 0.7867], ["Zr", 0.4148, 0.7976, 0.6933], ["O", 0.4972, 0.4927, 0.351], ["O", 0.2557, 0.8145, 0.3336], ["O", 0.6916, 0.6749, 0.8885], ["O", 0.7257, 0.7625, 0.3845], ["Zr", 0.0356, 0.3788, 0.4081], ["O", 0.1439, 0.2147, 0.2518], ["Al", 0.8811, 0.3824, 0.2747], ["O", 0.8807, 0.1973, 0.7294], ["O", 0.5865, 0.2536, 0.3308], ["O", 0.5975, 0.4475, 0.6756], ["O", 0.4609, 0.8865, 0.4251], ["O", 0.1074, 0.0357, 0.7365], ["O", 0.4015, 0.5939, 0.7297], ["O", 0.1967, 0.0087, 0.8241], ["O", 0.3174, 0.7793, 0.5201], ["O", 0.7863, 0.4305, 0.2369], ["Al", 0.5167, 0.3168, 0.4545], ["Al", 0.1888, 0.3078, 0.6204], ["O", 0.3851, 0.5688, 0.5347], ["O", 0.9145, 0.8338, 0.7898], ["Al", 0.5435, 0.2695, 0.6754], ["O", 0.3862, 0.9743, 0.6974], ["O", 0.2734, 0.5302, 0.3919], ["O", 0.3746, 0.3961, 0.6256], ["Zr", 0.1896, 0.1263, 0.4255], ["Zr", 0.2888, 0.0224, 0.7562], ["O", 0.7475, 0.0168, 0.6078], ["O", 0.4687, 0.1798, 0.6189], ["O", 0.4444, 0.4594, 0.2222], ["O", 0.4079, 0.225, 0.7197], ["Zr", 0.3879, 0.9487, 0.4815], ["Al", 0.0489, 0.9952, 0.8044], ["O", 0.0002, 0.1188, 0.8006], ["O", 0.6925, 0.5242, 0.8028], ["O", 0.7579, 0.7052, 0.6195], ["O", 0.8601, 0.5494, 0.618], ["O", 0.4822, 0.9916, 0.2669], ["Al", 0.8558, 0.8822, 0.4722], ["Zr", 0.9273, 0.8838, 0.3512], ["O", 0.0061, 0.7728, 0.5265], ["O", 0.1152, 0.6293, 0.571], ["O", 0.8488, 0.3975, 0.3467], ["O", 0.3461, 0.251, 0.2969], ["O", 0.2058, 0.961, 0.6045], ["O", 0.1602, 0.4464, 0.6067], ["Al", 0.361, 0.9943, 0.6309], ["O", 0.868, 0.4967, 0.5101], ["O", 0.1408, 0.4968, 0.4784], ["O", 0.8583, 0.3078, 0.6376], ["Zr", 0.6466, 0.9062, 0.3819], ["O", 0.5994, 0.2194, 0.4377], ["O", 0.9268, 0.7112, 0.3461], ["O", 0.2842, 0.4942, 0.2871], ["O", 0.6683, 0.2812, 0.7197], ["O", 0.6549, 0.0856, 0.3612], ["O", 0.9905, 0.9884, 0.2823], ["O", 0.3986, 0.8658, 0.6155], ["O", 0.7514, 0.7152, 0.4938], ["O", 0.1613, 0.5072, 0.79], ["O", 0.195, 0.2986, 0.6946], ["O", 0.3883, 0.2365, 0.4026], ["Zr", 0.1047, 0.6456, 0.7501], ["Zr", 0.1149, 0.9978, 0.5493], ["O", 0.5159, 0.3395, 0.8672], ["O", 0.5709, 0.2941, 0.5211], ["O", 0.9267, 0.9783, 0.5295], ["O", 0.1995, 0.6506, 0.6711], ["Al", 0.7621, 0.5854, 0.6617], ["O", 0.7404, 0.9433, 0.4548], ["Zr", 0.0004, 0.1303, 0.708], ["Zr", 0.4358, 0.326, 0.565], ["Al", 0.8762, 0.1866, 0.6042], ["O", 0.0206, 0.3643, 0.2477], ["Zr", 0.0916, 0.6525, 0.4966], ["O", 0.7805, 0.1951, 0.2732], ["O", 0.0375, 0.5634, 0.2921], ["Al", 0.1544, 0.5285, 0.2637], ["O", 0.9772, 0.6216, 0.8033], ["Al", 0.3392, 0.6156, 0.7889], ["O", 0.2496, 0.0433, 0.4887], ["O", 0.6113, 0.878, 0.7005], ["Al", 0.3054, 0.3578, 0.2596], ["O", 0.4593, 0.1207, 0.8], ["Zr", 0.2872, 0.7325, 0.3906], ["O", 0.2153, 0.2043, 0.5692], ["O", 0.0226, 0.2693, 0.3466], ["Zr", 0.9489, 0.1593, 0.2854], ["Zr", 0.5465, 0.5322, 0.8481], ["Al", 0.4736, 0.315, 0.3441], ["Zr", 0.0285, 0.5118, 0.6333], ["Zr", 0.6804, 0.8307, 0.6387], ["O", 0.9887, 0.9495, 0.4282], ["O", 0.8424, 0.2063, 0.5392], ["Zr", 0.3199, 0.6665, 0.5848], ["O", 0.1467, 0.278, 0.438], ["Al", 0.394, 0.566, 0.3411], ["O", 0.8872, 0.9277, 0.685], ["O", 0.3842, 0.3396, 0.4888], ["Al", 0.1762, 0.0912, 0.2875], ["Zr", 0.7382, 0.2843, 0.4996], ["Zr", 0.5512, 0.308, 0.7837], ["O", 0.8146, 0.9896, 0.3371], ["O", 0.6411, 0.4624, 0.4232], ["O", 0.5956, 0.5215, 0.5515], ["O", 0.3169, 0.7528, 0.7674], ["O", 0.2063, 0.8066, 0.4441], ["O", 0.8489, 0.6715, 0.7167], ["O", 0.4434, 0.4088, 0.7809], ["O", 0.2686, 0.7092, 0.241], ["O", 0.0651, 0.5774, 0.3998], ["Al", 0.8308, 0.3059, 0.7057], ["Al", 0.6183, 0.5938, 0.4043], ["Al", 0.7074, 0.2581, 0.3828], ["O", 0.6151, 0.7996, 0.553], ["O", 0.0127, 0.1787, 0.6292], ["O", 0.4661, 0.6914, 0.6362], ["Al", 0.6119, 0.1232, 0.2986], ["O", 0.5079, 0.6076, 0.4507], ["O", 0.4726, 0.7424, 0.3492], ["O", 0.9582, 0.4783, 0.7106], ["Al", 0.5721, 0.6468, 0.5179], ["H", 0.8166, 0.5252, 0.2348], ["H", 0.2067, 0.9685, 0.2192], ["H", 0.3461, 0.7223, 0.2213], ["H", 0.5098, 0.432, 0.2152], ["H", 0.1069, 0.4128, 0.7975], ["H", 0.7534, 0.7629, 0.9012], ["H", 0.9207, 0.1171, 0.8135], ["H", 0.4431, 0.2548, 0.8798]]}, "definitions": "The barrier for holes is the channel's valence edge less the insulator's, and that for electrons is the insulator's conduction edge less the channel's. By our own rule, the glass's valence edge passes over one filled level for every 20 anions, which in oxides usually puts it 0.2 to 0.7 eV under the highest, and with nitrogen can put it further. Its conduction edge passes over up to as many empty levels that are spread over fewer than ten atoms.", "run_times": ["r²SCAN and HSE06 on the channel in our DFT code, 2 runs (3 to 12 atoms): 24 to 45 s each on 16 vCPUs (AMD EPYC, Intel Xeon).", "melt, quench and vibrations of the glass with PET-MAD, 6 runs (110 atoms): 1,083 to 4,447 s each on 4 vCPUs (AMD EPYC, Intel Xeon).", "r²SCAN relaxation of the glass in our DFT code, 6 runs (110 atoms): 102 to 348 s each on 16 vCPUs (AMD EPYC, Intel Xeon).", "levels of the glass in our DFT code, once with HSE06 and twice with dielectric-dependent PBE0, 6 runs (110 atoms): 188 to 1,112 s each on 16 vCPUs (AMD EPYC, Intel Xeon).", "melt and quench of the film with PET-MAD, 16 runs (144 atoms): 2,240 to 4,421 s each on 4 vCPUs (AMD EPYC).", "relaxation of the sheet on the film with PET-MAD and D3, 16 runs (180 atoms): 433 to 781 s each on 4 vCPUs (AMD EPYC).", "r²SCAN+rVV10 relaxation of the stack in our DFT code, 16 runs (180 atoms): 71 to 317 s each on 16 vCPUs (AMD EPYC, Intel Xeon)."]}